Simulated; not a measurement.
{"formula": "BaYAlSe4", "space_group": "P2_1/m", "property": "refractive index and optical absorption", "method": {"name": "r²SCAN+rVV10 by independent particles, moved to HSE06's gap, without excitons, local fields, phonons or spin–orbit coupling", "program": "dft", "known_error": "In our tests on 54 crystals with direct gaps over 1.2 eV, it missed the refractive index measured below the gap by 3% on average, while Abbe numbers were about a quarter too high, and absorption near the edge was often only half the measured."}, "notes": ["The onsets share the error of HSE06's gap. In our tests on 150 semiconductors to which it gave 1 to 4 eV, HSE06 missed the measured gap by 0.3 eV on average, and was up to about 1 eV too narrow in ionic ones.", "Coordinates of k are in the reciprocal axes of the conventional cell.", "The remaining notes are on the crystal's structure and ground state.", "The gap in r²SCAN+rVV10 is typically 20 to 30% too narrow, by our tests."], "structure": {"cell": {"a": 6.741, "b": 6.951, "c": 8.671, "beta": 107.77}, "sites": [["Ba", "2e", 0.2454, 0.25, 0.0595], ["Y", "2e", 0.2265, 0.25, 0.5544], ["Al", "2e", 0.7703, 0.25, 0.6762], ["Se", "2e", 0.5531, 0.25, 0.4098], ["Se", "2e", 0.5766, 0.25, 0.86], ["Se", "4f", 0.012, 0.508, 0.7207]], "relaxed_in": "r²SCAN+rVV10", "starting_structure": "a calculated one from the Alexandria database"}, "values": {"refractive_index_at_long_wavelengths": 2.42, "electronic_permittivity": 5.87, "refractive_index_at_589_nm": 2.57, "refractive_index_at_589_nm_by_polarisation": {"at 49° from a": 2.55, "along b": 2.55, "at 31° from c": 2.61}, "birefringence_at_long_wavelengths": 0.063, "birefringence_at_589_nm": 0.058, "abbe_number": null, "onset_of_direct_absorption_at_1_per_μm_eV": 3.2, "onset_above_band_gap_eV": 1.03, "onset_of_direct_absorption_at_10_per_μm_eV": 3.73, "direct_absorption_at_589_nm_per_μm": 0, "efficiency_of_an_ideal_solar_cell_0.5_μm_thick_by_direct_absorption_percent": 2.8}, "ground_state": {"method": "r²SCAN+rVV10", "program": "dft", "energy_above_hull_meV_per_atom": 64, "magnetic_order": "none"}, "notes_on_the_results": {"notes": ["Every transition is moved up by 0.43 eV, which makes the least direct gap 2.42 eV, as in HSE06. The band gap in HSE06 is 2.17 eV, and without phonons nothing is absorbed between the two.", "The transition across r²SCAN+rVV10's least direct gap, at the zone-boundary point k = (0.5, 0, 0), is forbidden or nearly so: its Kane energy 2|p|²/m is under 0.01 eV. The first transition at that point whose mean Kane energy is 1 eV or more lies 0.99 eV higher.", "Direct absorption that is under 1 per μm, but can still matter in a thick piece, begins at the least direct gap of 2.42 eV.", "Some polarisation reaches 1 per μm at 3.01 eV, and at 3.46 eV all of them do, a spread of 0.44 eV. The first polarisation lies along b and the last nearly perpendicular to the bc plane, 90° apart.", "Up to 9 eV, the mean ε₂, smoothed by 0.1 eV, has a peak of 9.9 at 6.0 eV.", "The mean index rises by 0.1263 from 656 to 486 nm, for an Abbe number of 12.4, which doesn't count, since the crystal absorbs at or near those wavelengths.", "Sunlight (AM1.5G) offers 11.2 mA/cm² above the band gap of 2.17 eV, of which a film 500 nm thick on a mirror, with no reflection at its front, absorbs 1.7 by direct transitions. With only the radiative loss of a perfect absorber with that gap, a film's efficiency would be 2.8%."]}, "run_times": {"this_property": ["HSE06 single point with band energies (14 atoms, 24 k-points, bands at 3 k-points): 22 s on 16 vCPUs (AMD EPYC).", "r²SCAN+rVV10 single point with independent-particle optics (14 atoms, 48 k-points, 24-point k-mesh for the optics, 178 bands, k·p interpolation between the k-points): 66 s on 4 vCPUs (AMD EPYC).", "r²SCAN+rVV10 single point with independent-particle optics (14 atoms, 48 k-points, 1 k-point for the optics, 46 empty bands): 30 s on 4 vCPUs (AMD EPYC).", "Together these used 12 vCPU-minutes."]}}